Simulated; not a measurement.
{"formula": "Sr4Pt", "space_group": "Cmce", "property": "Bader charges", "method": {"name": "r²SCAN+rVV10, with Bader's analysis of the density", "program": "our DFT code", "known_error": "In our tests on over 100 crystals, our DFT code's and VASP's mean charges of an element differed by 0.01 e in the median, and by about 0.3 e at most, in perchlorates, where our DFT code's match a calculation with all the electrons."}, "notes": ["Sites are numbered by element in the order of the structure's list, and are given only where an element's atoms differ by 0.05 e or more.", "A Bader charge is not an oxidation state: in a salt it's usually smaller, and in an alloy it also counts how the atoms share the space.", "Our own script averages the atoms' charges, and gives any maximum of the density on a bond between two like atoms of a non-metal or metalloid to those atoms.", "Electrons between the atoms, as in an electride, count as an atom's unless the density has a maximum there.", "The values leave out spin–orbit coupling."], "structure": {"cell": {"a": 8.503, "b": 14.991, "c": 7.077}, "sites": [["Sr", "8e", 0.25, 0.0782, 0.25], ["Sr", "8f", 0, 0.1648, 0.7724], ["Pt", "4a", 0, 0, 0]], "relaxed_in": "r²SCAN+rVV10", "starting_structure": "a calculated one from the Alexandria database"}, "values": {"mean_charges_e": {"Sr": 0.68, "Pt": -2.73}, "charges_of_unlike_sites_e": {"Sr1": 0.97, "Sr2": 0.4}, "mean_basin_volumes_Å3": {"Sr": 41.2, "Pt": 60.7}}, "ground_state": {"method": "r²SCAN+rVV10", "program": "our DFT code", "energy_above_hull_meV_per_atom": 1, "magnetic_order": "none"}, "run_times": {"this_property": ["Our DFT code, r²SCAN+rVV10 single point with Bader charges (10 atoms, 192 k-points): 15 s on 16 vCPUs (AMD EPYC)."]}}